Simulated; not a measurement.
{"formula": "Cs2RbTlBi2", "space_group": "Ibam", "property": "relaxed structure and formation energy", "method": {"name": "r²SCAN+rVV10", "program": "our DFT code"}, "notes": ["The hull is built from a list of measured and predicted phases of these elements, in the same method. Most of those were relaxed by a learned potential and then loosely by DFT, which in a few left the potential's cell as it was.", "Without spin–orbit coupling, which lowers free atoms of Tl, Pb, Bi and Po, the cohesive energy is too high.", "The formation energy is relative to bcc Cs, bcc Rb, hcp Tl and rhombohedral Bi.", "Our list of phases has no other structure of this formula, so none was compared.", "Without spin–orbit coupling, the gap in r²SCAN+rVV10 of a compound of Pb, Bi or Po can be far wider than the real one, as it is in PbTe and Bi₂Te₃.", "With spin–orbit coupling a gap in r²SCAN+rVV10 is usually too narrow, so it needn't be nearer the real one than the gap without."], "caution": "Some of these results are doubtful; see the notes after them.", "structure": {"cell": {"a": 8.48, "b": 16.813, "c": 7.89}, "sites": [["Cs", "8j", 0.2354, 0.3333, 0], ["Rb", "4a", 0, 0, 0.25], ["Tl", "4b", 0.5, 0, 0.25], ["Bi", "8j", 0.1948, 0.6004, 0]], "relaxed_in": "r²SCAN+rVV10", "before_relaxation": {"source": "a calculated one from the Alexandria database", "space_group": "Ibam", "cell": {"a": 8.936, "b": 17.023, "c": 8.09}, "sites": [["Cs", "8j", 0.2102, 0.3296, 0], ["Rb", "4a", 0, 0, 0.25], ["Tl", "4b", 0.5, 0, 0.25], ["Bi", "8j", 0.1957, 0.5959, 0]]}}, "values": {"formation_energy_eV_per_atom": -0.448, "energy_above_hull_meV_per_atom": 18, "cohesive_energy_eV_per_atom": 2.09, "band_gap_eV": 0.37, "gap_is_direct": false, "least_direct_gap_eV": 0.44, "density_g_per_cm3": 5.75, "volume_Å3_per_atom": 46.87, "magnetic_order": "none", "formation_energy_with_spin_orbit_eV_per_atom": -0.47, "band_gap_with_spin_orbit_eV": 0.0, "states_at_fermi_level_with_spin_orbit_per_eV_per_atom": null, "dimensions_of_bonding": 3, "is_polar": false, "nearest_neighbours_Å": {"Tl–Bi": 3.08, "Rb–Bi": 3.67, "Cs–Bi": 3.81}, "neighbours": {"Cs": "5 Bi at 3.81 to 4.50 Å, 2 Tl at 3.97 Å, 2 Rb at 4.10 Å and 2 Cs at 4.84 Å [1 more Bi at 4.96 Å]", "Rb": "4 Bi at 3.67 Å, 2 Rb at 3.95 Å and 4 Cs at 4.10 Å", "Tl": "4 Bi at 3.08 Å, 2 Tl at 3.95 Å and 4 Cs at 3.97 Å", "Bi": "2 Tl at 3.08 Å (80° apart), 2 Rb at 3.67 Å and 4 Cs (1 at 3.81, 1 at 3.96 and 2 at 4.11 Å) [1 more Cs at 4.50 Å]"}, "lowest_mixture_of_other_formulas": [{"formula": "Cs2TlBi", "space_group": "Pbcm", "share_of_atoms": 0.667, "formation_energy_eV_per_atom": -0.457, "structure_is_by_analogy": true}, {"formula": "RbBi", "space_group": "P2_1/c", "share_of_atoms": 0.333, "formation_energy_eV_per_atom": -0.483, "structure_is_from": "the Materials Project"}], "energy_above_that_mixture_meV_per_atom": 18}, "notes_on_the_results": {"notes": ["DFT reaches this structure both by itself and after a learned potential has taken the relaxation's first steps. No distortion of lower symmetry was looked for, except any that an order of spins or orbitals brings, so the crystal may be unstable against one.", "The values with spin–orbit coupling rest on a further run, with no atom moved. All the others leave it out. In our tests on six compounds, our DFT code and VASP differed by 0.01 eV per atom on average in the coupling's effect on the formation energy. Its states at the Fermi level have no value with spin–orbit coupling, since the mesh of k-points doesn't resolve so few.", "With a gap as narrow as this crystal's, r²SCAN+rVV10 can put the wrong valley lowest, as it does in Ge.", "No moments survive from a start with parallel spins.", "The band gap is indirect, from a point near k = (0, 0.64, 0) to Γ. At their nearest, the two edges' k-points lie 0.24 Å⁻¹ apart. The least direct gap lies at Γ. Here k is in the reciprocal axes of the conventional cell.", "With spin–orbit coupling any gap is at most 0.02 eV."], "on_the_method": {"known_error": "On compounds with a large volume per atom in our tests, it missed measured formation enthalpies by 0.06 eV per atom and volumes by 1.7% on average. Its competing phases and elements may have used any of our builds. Put on one zero, their energies agreed within 0.13 meV per atom in nine of ten, but about one magnetic run in fifty ended in another state."}}, "run_times": {"relaxation_and_ground_state": ["The learned potential PET-MAD, first guess at the structure, which DFT may not use (12 atoms): 16 s on 4 vCPUs (AMD EPYC).", "Our DFT code, r²SCAN+rVV10 single point, 5 runs (12 atoms): from 16 s (32 k-points, light settings) to 26 s (32 k-points, spin-polarised, light settings) on 4 vCPUs (Intel Xeon), summing to 1.7 min.", "Our DFT code, r²SCAN+rVV10 relaxation, 2 runs (12 atoms): 8 s (75 k-points, 2 steps) and 20 s (32 k-points, 7 steps) on 16 vCPUs (Intel Xeon).", "Our DFT code, r²SCAN+rVV10 relaxation (12 atoms, 16 k-points, 5 steps): 29 s on 4 vCPUs (Intel Xeon).", "Our DFT code, r²SCAN+rVV10 single point with band energies, 2 runs (12 atoms, 48 k-points): 12 s (bands at 11 k-points) and 18 s (bands at 63 k-points) on 16 vCPUs (Intel Xeon).", "Our DFT code, r²SCAN+rVV10+SOC single point with band energies (12 atoms, 32 k-points, bands at 11 k-points): 21 s on 16 vCPUs (Intel Xeon).", "Our DFT code, r²SCAN+rVV10+SOC single point with density of states (12 atoms, 32 k-points, 256-point k-mesh for the density of states): 4.1 min on 16 vCPUs (Intel Xeon).", "Together these used 96 vCPU-minutes."]}}